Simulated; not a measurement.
{"formula": "Pd5AuBi2", "space_group": "Pmma", "property": "Bader charges", "method": {"name": "r²SCAN, with Bader's analysis of the density", "program": "our DFT code", "known_error": "In our tests on over 100 crystals, our DFT code's and VASP's mean charges of an element differed by 0.01 e in the median, and by about 0.3 e at most, in perchlorates, where our DFT code's match a calculation with all the electrons."}, "notes": ["A Bader charge is not an oxidation state: in a salt it's usually smaller, and in an alloy it also counts how the atoms share the space.", "Our own script averages the atoms' charges, and gives any maximum of the density on a bond between two like atoms of a non-metal or metalloid to those atoms.", "Electrons between the atoms, as in an electride, count as an atom's unless the density has a maximum there.", "The values leave out spin–orbit coupling."], "structure": {"cell": {"a": 9.386, "b": 6.378, "c": 4.767}, "sites": [["Pd", "2a", 0, 0, 0], ["Pd", "4h", 0, 0.246, 0.5], ["Pd", "4k", 0.25, 0.2462, 0.0934], ["Au", "2f", 0.25, 0.5, 0.5764], ["Bi", "2b", 0, 0.5, 0], ["Bi", "2e", 0.25, 0, 0.5924]], "relaxed_in": "r²SCAN", "starting_structure": "a calculated one, made by putting other elements into a structure from the Materials Project or the Crystallography Open Database and relaxing it with the learned potential PET-OMat"}, "values": {"mean_charges_e": {"Pd": -0.19, "Au": -0.32, "Bi": 0.64}, "mean_basin_volumes_Å3": {"Pd": 16.9, "Au": 19.3, "Bi": 19.5}}, "ground_state": {"method": "r²SCAN", "program": "our DFT code", "energy_above_hull_meV_per_atom": 24, "magnetic_order": "none"}, "run_times": {"this_property": ["Our DFT code, r²SCAN single point with Bader charges (16 atoms, 320 k-points): 28 s on 16 vCPUs (Intel Xeon)."]}}